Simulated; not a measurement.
{"formula": "CeSb", "space_group": "Fm-3m", "property": "surface energy and work function", "of": {"face": "(1 1 1)", "termination": "half a plane of Ce, with Sb at 1.86 Å beneath it as cut"}, "method": {"name": "r²SCAN+rVV10 on a slab", "program": "dft"}, "notes": ["The cut leaves half of one plane on each side, and a face that ends in a whole plane can have very different values.", "The cut breaks 16.7 Ce–Sb (3.23 Å) bonds per nm², for the two new faces together.", "The slab is bare and stoichiometric. A learned potential (PET-OMat) chose its cut and starting positions, from which r²SCAN+rVV10 relaxed it.", "The values leave out spin–orbit coupling.", "The remaining notes are on the crystal's structure and ground state.", "r²SCAN leaves the 4f electron of trivalent Ce at the Fermi level, which can make an insulator a metal. A partly filled 4f shell has several states in r²SCAN, and a calculation can end in one that is up to 0.1 eV per atom above the lowest.", "r²SCAN+rVV10 can give a metal moments that are too large, or that the real one lacks, and can choose the wrong order."], "caution": "Some of these results are doubtful; see the notes after them.", "values": {"surface_energy_J_per_m2": null, "work_function_eV": null}, "structure": {"cell": {"a": 6.451}, "sites": [["Ce", "4a", 0, 0, 0], ["Sb", "4b", 0.5, 0.5, 0.5]], "relaxed_in": "r²SCAN+rVV10", "starting_structure": "a calculated one from the Materials Project", "slab": {"atoms": 16, "thickness_A": 14.9, "surface_cell": {"a": 4.56, "b": 7.9, "gamma": 90.0}}}, "ground_state": {"method": "r²SCAN+rVV10", "program": "dft", "energy_above_hull_meV_per_atom": 0, "magnetic_order": "antiferromagnetic", "kind_of_order_is_decided_in_this_method": false}, "notes_on_the_results": {"notes": ["Those differ slightly, which adds to the error of any difference between the runs, and can by itself fail a check.", "The slab, or the cell that it's set against, may not have kept the crystal's state of spins and orbitals. So its figures are unreliable, and none is given as a value.", "The remaining notes are on the crystal's structure and ground state.", "The magnetic order is undecided, since the lowest states are too close to rank with confidence."], "on_the_method": {"known_error": "None applies, since it gives no value."}}, "run_times": {"this_property": ["The learned potential PET-OMat, first guess at the structure, which DFT may not use (4 atoms): 6 s on 4 vCPUs (AMD EPYC).", "The learned potential PET-OMat, screening and relaxations of candidate slabs, 3 runs (at most 96 atoms): from 18 s (1 face) to 66 s (8 faces) on 16 vCPUs, summing to 1.7 min.", "r²SCAN+rVV10 relaxation in a fixed cell, with its SCF unconverged, 2 runs (16 atoms, spin-polarised, cell with vacuum): 9.7 min (32 k-points) and 19 min (40 k-points) on 16 vCPUs (Intel Xeon).", "r²SCAN+rVV10 relaxation in a fixed cell, 2 runs (16 atoms, spin-polarised, cell with vacuum): 20 min (32 k-points, 4 steps) and 28 min (40 k-points, 5 steps) on 32 vCPUs (AMD EPYC).", "r²SCAN+rVV10 relaxation in a fixed cell, 2 runs (spin-polarised, cell with vacuum, 4 steps): 7.1 min (16 atoms, 40 k-points) and 22 min (20 atoms, 25 k-points) on 16 vCPUs.", "r²SCAN+rVV10 single point, 4 runs (spin-polarised, cell with vacuum): from 14 min (16 atoms, 72 k-points) to 50 min (16 atoms, 84 k-points) on 32 vCPUs, summing to 2.2 h.", "r²SCAN+rVV10 single point, 3 runs (spin-polarised): from 41 s (4 atoms, 1,421 k-points) to 72 s (8 atoms, 756 k-points) on 16 vCPUs (Intel Xeon), summing to 2.6 min.", "r²SCAN+rVV10 single point, with its SCF unconverged, 3 runs (spin-polarised, cell with vacuum): from 14 min to 26 min (both of those: 16 atoms, 84 k-points) on 16 vCPUs, summing to 61 min.", "Together these used 130 vCPU-hours.", "These runs were for 4 cuts of its faces together."]}}